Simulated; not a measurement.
{"formula": "Na8As2S", "space_group": "C2/m", "property": "spin–orbit splittings at the band edges", "method": {"name": "r²SCAN with spin–orbit coupling", "program": "dft", "known_error": "In our tests on 11 semiconductors with no atom heavier than tellurium, r²SCAN's split-off energies were typically 5% under the measured ones (in Carrier and Wei, arXiv:cond-mat/0403409), while its gaps are usually too narrow, and its spin splittings have had only one test against measurement (Sakano et al., arXiv:1205.3005)."}, "notes": ["The bands, and so the gap, were made self-consistent with spin–orbit coupling, with no atom moved.", "The crystal has an inversion, which with time reversal keeps every level twofold, so no band's spins are split.", "Coordinates of k are in the reciprocal axes of the conventional cell."], "structure": {"cell": {"a": 17.136, "b": 4.896, "c": 6.736, "beta": 112.5}, "sites": [["Na", "4i", 0.0998, 0, 0.4275], ["Na", "4i", 0.1621, 0, 0.9468], ["Na", "4i", 0.2832, 0, 0.6976], ["Na", "4i", 0.4857, 0, 0.2274], ["As", "4i", 0.3338, 0, 0.3268], ["S", "2a", 0, 0, 0]], "relaxed_in": "r²SCAN", "starting_structure": "a calculated one from the Alexandria database"}, "values": {"r²SCAN_gap_without_the_coupling_eV": 0.71, "r²SCAN_gap_with_the_coupling_eV": 0.7, "valence_top_at": "zone-boundary point k = (1, 0, 0)", "conduction_bottom_at": "Γ", "valence_spin_splitting_meV": 0, "valence_spin_splitting_coefficient_α_eV_Å": 0, "conduction_spin_splitting_meV": 0, "conduction_spin_splitting_coefficient_α_eV_Å": 0}, "ground_state": {"method": "r²SCAN", "program": "dft", "energy_above_hull_meV_per_atom": 36, "magnetic_order": "none"}, "notes_on_the_results": {"notes": ["Without the coupling, neither edge is a threefold level that lies clear of the other bands, so no split-off energy is given.", "The remaining notes are on the crystal's structure and ground state.", "At its size, the gap in r²SCAN is typically 20 to 40% too narrow, by our tests, and can be under half the real one."]}, "run_times": {"this_property": ["r²SCAN+SOC single point with band energies (11 atoms, 64 k-points, with a search for the band edges over many further k-points): 6 s on 16 vCPUs (AMD EPYC)."]}}